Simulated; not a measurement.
{"material": "R-3m Sb(01-15) on I4/mcm Nb₅Ge₃(211)", "family": "joints between two conductors", "design": {"substrate": "Nb5Ge3", "film": "Sb", "fit": 1}, "method": "One abrupt interface between two stoichiometric slabs in vacuum, at 0 K, with the film strained to the substrate. Indices are on the axes of each space group's standard setting. Each crystal was relaxed beforehand in r²SCAN+rVV10 in VASP. The learned potential PET-MAD ranked its faces and endings, and with D3 chose the arrangement, and but for magnetic metals and some other magnets set the film's thinning and inner displacements and each slab's far face, which DFT holds as they are. r²SCAN+rVV10 in our DFT code (PAW, 480 eV, dipole correction) relaxed up to 6 Å on each side of the interface, and the same atoms of each slab alone, for up to three pairs of endings. The values are those of the pair with the highest work of separation less the cost of its two cuts, which is the potential's less what the bare slabs gain in DFT.", "check_against_measurements": {"summary": "The works were compared with published values for 30 pairs. The 6 pairs of solid elements, whose values rest on estimated surface energies, were 0.27 J/m² off (root mean square), but the 24 of a metal on a carbide, nitride or boride, mostly measured as liquid drops and then raised by 28% (the median by which the solid metals' calculated surface energies exceed their liquids' measured surface tensions), were 1.3 J/m² too high on average, and their differences hardly beat predicting none (1.15 against 1.26 J/m²). The work functions of 41 faces, nearly all of elements, were 0.31 eV off, and 0.11 eV too low on average. Works between other compounds, and the distance, are unchecked. About a fifth of the library was added after this comparison: most of its magnets, ordered alloys and semimetals, every crystal of over 24 atoms, and those with Pr, Nd or a noble gas.", "properties": {"work of separation": {"bar": "missed, with an error in a change of 1.18 J/m², against a bar of 0.45 and 1.44 for predicting no change", "least_change_taken_as_resolved": "1.45 J/m²"}, "contact potential": {"bar": "missed, with an error in a change of 0.41 eV, against a bar of 0.30 and 0.82 for predicting no change", "least_change_taken_as_resolved": "0.45 eV"}}}, "warnings": ["Nothing tests how far the two crystals would react in time, or whether this interface could be grown. Other faces, endings or oxygen contents can give very different values."], "caution": "Some of these results are doubtful; see the notes after them.", "substrate": {"formula": "Nb5Ge3", "space_group": "I4/mcm", "lattice_lengths_A": [10.162, 10.162, 5.123], "face": "(211)", "cells_in_the_ending": 1, "outer_planes_before_relaxing": "NbGe₂, Nb₃ at 0.8 Å, Nb₃ at 1.5 Å, NbGe₂ at 2.1 Å", "on_the_relaxed_bare_face": "each element's outermost atom lies at a depth of 0.0 Å for Ge and 0.2 Å for Nb", "bare_work_function_eV": 4.35}, "film": {"formula": "Sb", "space_group": "R-3m", "lattice_lengths_A": [4.33, 4.33, 11.337], "face": "(01-15)", "cells_in_the_ending": 1, "outer_planes_before_relaxing": "Sb, Sb at 0.7 Å, Sb at 1.9 Å, Sb at 2.6 Å", "note": "The lattice lengths are the unstrained crystal's, and the bare levels the strained film's.", "bare_work_function_eV": 4.15}, "fit": "5 cells of Sb(01-15) on 2 of Nb₅Ge₃(211), with [12-3-1] along [1-1-1], in 155.6 Å² and 188 atoms; the film is strained by +1.8% and −3.3% in the plane and −0.1% along its normal", "values": {"work_of_separation_J_per_m2": 2.14, "shortest_distance_across_A": 2.59, "contact_potential_eV": -0.2}, "standard_errors": {}, "definitions": {"work_of_separation_J_per_m2": "The energy to part the interface into two relaxed slabs, with the film still strained.", "shortest_distance_across_A": "The shortest distance between an atom of the substrate and one of the film.", "contact_potential_eV": "The film's work function less the substrate's, on the bare faces that join."}, "search": ["the learned potential PET-MAD, with D3's dispersion, relaxed 48 placings of 3 pairs of endings, and has a work of separation of 2.22 J/m² for this one", "Nb₅Ge₃ ends, before relaxing and in one cell of its face, in NbGe₂, Nb₃ at 0.8 Å, Nb₃ at 1.5 Å, NbGe₂ at 2.1 Å", "Sb ends, before relaxing and in one cell of its face, in Sb, Sb at 0.7 Å, Sb at 1.9 Å, Sb at 2.6 Å"], "other_endings": ["in the same DFT with Nb₅Ge₃ ending in NbGe, NbGe₂ at 0.7 Å, Nb₃ at 1.3 Å, Nb₃ at 2.1 Å (the cut goes through a plane of Nb₂Ge₂, and leaves it partly filled, with NbGe), which ranks 0.44 J/m² behind: contact potential −0.17 eV and work of separation 1.60 J/m², with a bare work function of 4.33 eV for Nb₅Ge₃ and Sb–Ge nearest across (its joined cell's furthest atom, of Sb, moved 3.06 Å; less sure, for a rearranged joined cell and the start of a reaction or of mixing)", "in the same DFT with Nb₅Ge₃ ending in Nb₂Ge₂, NbGe₂ at 0.8 Å, Nb₃ at 1.4 Å, Nb₃ at 2.1 Å, which ranks 0.64 J/m² behind: contact potential +0.07 eV and work of separation 1.50 J/m², with a bare work function of 4.09 eV for Nb₅Ge₃ and Sb–Ge nearest across (its joined cell's furthest atom, of Sb, moved 1.71 Å; less sure, for a rearranged joined cell)"], "bonding": "shortest distance across 2.59 Å (Sb–Ge, the film's atom first); contacts within 1.17 times their covalent radii and 0.7 Å of both atoms' shortest: Sb–Ge 2.6 per nm² at 2.59–2.95 Å, Sb–Nb 22.5 per nm² at 2.75–3.40 Å", "structure": {"cell_A": [[7.628, 0.0, 0.0], [-2.468, 20.398, 0.0], [0.0, 0.0, 38.4]], "symbols": "Nb Ge Ge Nb Ge Nb Ge Nb Nb Nb Nb Nb Nb Nb Ge Ge Nb Ge Ge Nb Ge Nb Ge Nb Nb Nb Nb Nb Nb Nb Ge Ge Nb Ge Ge Nb Ge Nb Ge Nb Nb Nb Nb Nb Nb Nb Ge Ge Nb Ge Ge Nb Ge Nb Ge Nb Nb Nb Nb Nb Nb Nb Ge Ge Nb Ge Ge Nb Ge Nb Ge Nb Nb Nb Nb Nb Nb Nb Ge Ge Nb Ge Ge Nb Ge Nb Ge Nb Nb Nb Nb Nb Nb Nb Ge Ge Nb Ge Ge Nb Ge Nb Ge Nb Nb Nb Nb Nb Nb Nb Ge Ge Nb Ge Ge Nb Ge Nb Ge Nb Nb Nb Nb Nb Nb Nb Ge Ge Sb Sb Sb Sb Sb Sb Sb Sb Sb Sb Sb Sb Sb Sb Sb Sb Sb Sb Sb Sb Sb Sb Sb Sb Sb Sb Sb Sb Sb Sb Sb Sb Sb Sb Sb Sb Sb Sb Sb Sb Sb Sb Sb Sb Sb Sb Sb Sb Sb Sb Sb Sb Sb Sb Sb Sb Sb Sb Sb Sb", "substrate_atoms": 128, "positions_from_the_learned_potential_A": [[2.26, 0.27, 7.31], [-0.06, 1.56, 7.3], [0.83, 5.14, 7.17], [6.2, 6.51, 7.43], [3.9, 7.91, 7.72], [1.22, 7.91, 7.85], [3.86, 2.65, 7.72], [6.3, 3.77, 8.33], [3.29, 5.27, 8.33], [5.4, 0.53, 8.57], [1.43, 3.07, 9.0], [6.09, 8.54, 9.21], [3.16, 10.01, 9.32], [0.5, 6.12, 9.61], [3.02, 1.01, 9.66], [5.43, 5.71, 9.96], [3.31, 7.27, 10.42], [0.92, 8.61, 10.45], [6.82, 1.82, 10.46], [4.43, 3.08, 10.5], [2.3, 4.62, 11.02], [-0.36, 4.33, 11.32], [4.75, 9.42, 11.37], [4.61, 0.33, 11.73], [1.58, 1.84, 11.77], [6.33, 7.31, 11.97], [2.28, 9.81, 12.43], [4.43, 5.09, 12.61], [1.42, 6.62, 12.63], [6.39, 2.61, 13.04], [3.87, 7.71, 13.04], [3.73, 2.32, 13.32], [1.59, 3.88, 13.82], [6.82, 5.14, 13.87], [0.06, 8.56, 13.9], [5.29, 9.82, 13.95], [0.57, 1.18, 14.45], [5.53, 0.89, 14.74], [3.01, 5.99, 14.73], [5.47, 7.07, 15.13], [2.46, 8.62, 15.12], [4.6, 3.9, 15.36], [0.56, 6.37, 15.83], [2.7, 1.67, 16.01], [-0.28, 3.2, 16.04], [-0.4, 9.33, 16.43], [2.14, 4.28, 16.42], [4.58, 9.04, 16.75], [7.54, 0.49, 17.2], [5.1, 1.67, 17.28], [5.98, 5.11, 17.4], [3.6, 6.43, 17.34], [1.48, 8.03, 17.72], [6.41, 7.6, 18.24], [1.34, 2.61, 18.23], [3.78, 3.71, 18.44], [0.8, 5.19, 18.57], [2.85, 0.49, 18.7], [6.53, 2.91, 19.15], [3.54, 8.39, 19.37], [0.65, 9.96, 19.4], [5.57, 5.83, 20.08], [0.47, 0.89, 19.91], [3.02, 5.72, 19.96], [4.84, 10.47, 7.31], [2.52, 11.75, 7.3], [3.41, 15.34, 7.17], [1.16, 16.71, 7.43], [-1.15, 18.11, 7.72], [3.8, 18.11, 7.85], [-1.19, 12.85, 7.72], [1.25, 13.97, 8.33], [-1.75, 15.47, 8.33], [0.35, 10.73, 8.57], [4.01, 13.27, 9.0], [1.04, 18.74, 9.21], [-1.89, 20.21, 9.32], [3.08, 16.32, 9.61], [5.6, 11.21, 9.66], [0.38, 15.91, 9.96], [-1.74, 17.47, 10.42], [3.5, 18.81, 10.45], [1.77, 12.02, 10.46], [-0.62, 13.28, 10.5], [4.88, 14.82, 11.02], [2.22, 14.53, 11.32], [-0.3, 19.62, 11.37], [-0.44, 10.53, 11.73], [4.16, 12.04, 11.77], [1.28, 17.51, 11.97], [4.86, 20.01, 12.43], [-0.62, 15.29, 12.61], [4.0, 16.82, 12.63], [1.35, 12.81, 13.04], [-1.18, 17.9, 13.04], [-1.32, 12.52, 13.32], [4.17, 14.08, 13.82], [1.78, 15.34, 13.87], [2.64, 18.76, 13.9], [0.24, 20.02, 13.95], [3.16, 11.38, 14.45], [0.49, 11.08, 14.71], [5.58, 16.19, 14.72], [0.42, 17.27, 15.13], [5.04, 18.81, 15.15], [-0.46, 14.1, 15.35], [3.13, 16.59, 15.82], [5.28, 11.88, 15.98], [2.29, 13.39, 16.04], [2.17, 19.54, 16.46], [4.69, 14.49, 16.39], [-0.46, 19.24, 16.77], [2.48, 10.67, 17.2], [0.03, 11.84, 17.22], [0.91, 15.33, 17.35], [-1.49, 16.63, 17.31], [4.02, 18.22, 17.77], [1.33, 17.76, 18.29], [3.93, 12.78, 18.2], [-1.3, 13.9, 18.36], [3.34, 15.35, 18.56], [5.47, 10.66, 18.64], [1.44, 13.09, 19.02], [-1.53, 18.65, 19.34], [3.18, 20.17, 19.39], [0.36, 15.78, 20.05], [3.12, 11.0, 19.87], [5.49, 15.98, 19.87], [0.3, 10.12, 31.23], [-0.95, 12.61, 30.52], [3.76, 11.29, 29.39], [1.49, 9.71, 28.65], [-0.31, 12.44, 27.63], [5.04, 10.85, 26.84], [2.19, 9.46, 25.65], [1.04, 12.01, 24.74], [5.9, 10.44, 23.71], [3.61, 8.74, 23.24], [1.72, 10.57, 22.04], [-0.83, 12.25, 20.59], [1.33, 14.2, 31.23], [0.08, 16.69, 30.52], [4.79, 15.37, 29.39], [2.52, 13.79, 28.65], [0.72, 16.51, 27.63], [-1.55, 14.93, 26.84], [3.36, 13.55, 25.47], [2.03, 16.02, 24.86], [-0.12, 14.8, 22.9], [4.95, 13.11, 22.99], [2.89, 17.01, 20.9], [2.58, 14.1, 21.27], [2.36, 18.28, 31.23], [3.58, 0.37, 30.52], [-1.81, 19.45, 29.39], [3.56, 17.87, 28.65], [4.22, 0.2, 27.63], [-0.52, 19.01, 26.84], [4.35, 17.62, 25.59], [3.15, 20.12, 24.79], [0.37, 18.83, 23.8], [-1.84, 17.11, 23.1], [4.47, 19.51, 21.77], [0.76, 19.01, 20.83], [5.86, 1.97, 31.23], [4.62, 4.45, 30.52], [1.69, 3.13, 29.39], [7.05, 1.55, 28.65], [5.26, 4.28, 27.63], [2.98, 2.69, 26.84], [0.22, 1.33, 25.57], [6.57, 3.86, 24.74], [3.89, 2.43, 23.54], [1.47, 0.89, 23.06], [-0.24, 4.07, 21.47], [4.31, 2.04, 20.67], [6.9, 6.05, 31.23], [5.65, 8.53, 30.52], [2.73, 7.21, 29.39], [0.46, 5.63, 28.65], [6.29, 8.36, 27.63], [4.01, 6.77, 26.84], [1.28, 5.39, 25.47], [-0.07, 7.88, 24.81], [5.23, 6.15, 22.95], [2.6, 4.93, 22.9], [0.75, 7.25, 20.73], [5.91, 8.88, 20.83]], "relaxed_positions_A": [[2.26, 0.27, 7.31], [-0.06, 1.56, 7.3], [0.83, 5.14, 7.17], [6.2, 6.51, 7.43], [3.9, 7.91, 7.72], [1.22, 7.91, 7.85], [3.86, 2.65, 7.72], [6.3, 3.77, 8.33], [3.29, 5.27, 8.33], [5.4, 0.53, 8.57], [1.43, 3.07, 9.0], [6.09, 8.54, 9.21], [3.16, 10.01, 9.32], [0.5, 6.12, 9.61], [3.02, 1.01, 9.66], [5.43, 5.71, 9.96], [3.31, 7.27, 10.42], [0.92, 8.61, 10.45], [6.82, 1.82, 10.46], [4.43, 3.08, 10.5], [2.3, 4.62, 11.02], [-0.36, 4.33, 11.32], [4.75, 9.42, 11.37], [4.61, 0.33, 11.73], [1.58, 1.84, 11.77], [6.33, 7.31, 11.97], [2.28, 9.81, 12.43], [4.43, 5.09, 12.61], [1.42, 6.62, 12.63], [6.39, 2.61, 13.04], [3.87, 7.71, 13.04], [3.73, 2.32, 13.32], [1.59, 3.88, 13.82], [6.82, 5.14, 13.87], [0.06, 8.56, 13.9], [5.29, 9.82, 13.95], [0.57, 1.18, 14.45], [5.54, 0.89, 14.74], [3.0, 6.0, 14.74], [5.47, 7.08, 15.13], [2.46, 8.64, 15.13], [4.61, 3.9, 15.36], [0.55, 6.36, 15.87], [2.7, 1.66, 16.01], [-0.28, 3.18, 16.07], [-0.4, 9.37, 16.47], [2.14, 4.28, 16.42], [4.58, 9.04, 16.75], [7.54, 0.49, 17.19], [5.11, 1.71, 17.26], [5.98, 5.14, 17.38], [3.6, 6.43, 17.35], [1.49, 8.05, 17.71], [6.43, 7.62, 18.25], [1.37, 2.61, 18.26], [3.77, 3.75, 18.45], [0.81, 5.2, 18.56], [2.86, 0.48, 18.68], [6.55, 2.92, 19.15], [3.54, 8.42, 19.38], [0.63, 9.96, 19.42], [5.56, 5.82, 20.1], [0.49, 0.89, 19.95], [3.01, 5.74, 19.98], [4.84, 10.47, 7.31], [2.52, 11.75, 7.3], [3.41, 15.34, 7.17], [1.16, 16.71, 7.43], [-1.15, 18.11, 7.72], [3.8, 18.11, 7.85], [-1.19, 12.85, 7.72], [1.25, 13.97, 8.33], [-1.75, 15.47, 8.33], [0.35, 10.73, 8.57], [4.01, 13.27, 9.0], [1.04, 18.74, 9.21], [-1.89, 20.21, 9.32], [3.08, 16.32, 9.61], [5.6, 11.21, 9.66], [0.38, 15.91, 9.96], [-1.74, 17.47, 10.42], [3.5, 18.81, 10.45], [1.77, 12.02, 10.46], [-0.62, 13.28, 10.5], [4.88, 14.82, 11.02], [2.22, 14.53, 11.32], [-0.3, 19.62, 11.37], [-0.44, 10.53, 11.73], [4.16, 12.04, 11.77], [1.28, 17.51, 11.97], [4.86, 20.01, 12.43], [-0.62, 15.29, 12.61], [4.0, 16.82, 12.63], [1.35, 12.81, 13.04], [-1.18, 17.9, 13.04], [-1.32, 12.52, 13.32], [4.17, 14.08, 13.82], [1.78, 15.34, 13.87], [2.64, 18.76, 13.9], [0.24, 20.02, 13.95], [3.16, 11.38, 14.45], [0.49, 11.09, 14.75], [5.59, 16.2, 14.73], [0.42, 17.28, 15.12], [5.03, 18.83, 15.14], [-0.45, 14.1, 15.35], [3.13, 16.58, 15.84], [5.27, 11.87, 16.05], [2.3, 13.37, 16.08], [2.18, 19.57, 16.45], [4.71, 14.48, 16.4], [-0.45, 19.26, 16.73], [2.48, 10.69, 17.22], [0.06, 11.92, 17.27], [0.92, 15.35, 17.29], [-1.48, 16.65, 17.32], [4.04, 18.27, 17.77], [1.37, 17.82, 18.22], [3.9, 12.85, 18.32], [-1.3, 13.96, 18.42], [3.36, 15.45, 18.48], [5.46, 10.66, 18.65], [1.42, 13.22, 19.19], [-1.49, 18.68, 19.35], [3.21, 20.23, 19.41], [0.43, 15.94, 19.89], [3.09, 11.03, 19.89], [5.52, 16.01, 19.96], [0.49, 9.78, 31.4], [-0.76, 12.27, 30.69], [3.95, 10.95, 29.56], [1.68, 9.36, 28.82], [-0.12, 12.09, 27.8], [5.23, 10.51, 27.01], [2.35, 9.1, 25.77], [1.17, 11.66, 25.09], [6.0, 10.12, 23.83], [3.64, 8.55, 23.27], [1.82, 10.56, 22.1], [-0.84, 12.22, 20.6], [1.52, 13.86, 31.4], [0.27, 16.35, 30.69], [4.98, 15.02, 29.56], [2.71, 13.44, 28.82], [0.91, 16.17, 27.8], [-1.36, 14.59, 27.01], [3.48, 13.23, 25.69], [2.29, 15.73, 25.07], [-0.35, 14.25, 23.94], [5.02, 12.7, 23.01], [2.93, 16.74, 21.05], [1.77, 14.17, 21.83], [2.55, 17.94, 31.4], [3.77, 0.03, 30.69], [-1.62, 19.1, 29.56], [3.74, 17.52, 28.82], [4.41, -0.15, 27.8], [-0.33, 18.67, 27.01], [4.6, 17.3, 25.68], [3.32, 19.75, 24.9], [0.46, 18.57, 23.84], [-1.63, 16.7, 23.07], [4.49, 19.22, 21.7], [0.85, 18.94, 20.79], [6.05, 1.62, 31.4], [4.81, 4.11, 30.69], [1.88, 2.79, 29.56], [7.24, 1.2, 28.82], [5.44, 3.93, 27.8], [3.17, 2.35, 27.01], [0.3, 1.09, 25.69], [6.65, 3.57, 24.91], [3.92, 2.25, 23.45], [1.54, 0.61, 23.16], [-0.17, 4.06, 21.48], [4.34, 2.02, 20.62], [7.09, 5.7, 31.4], [5.84, 8.19, 30.69], [2.92, 6.87, 29.56], [0.65, 5.28, 28.82], [6.48, 8.01, 27.8], [4.2, 6.43, 27.01], [1.4, 5.08, 25.59], [0.06, 7.54, 25.0], [5.42, 5.95, 22.98], [2.74, 4.81, 22.96], [0.75, 7.25, 20.73], [5.88, 8.81, 20.84]], "largest_force_eV_per_A": 0.059}, "notes_on_the_results": {"warnings": ["Sb has few states at its Fermi level, which its faces, strain or doping can therefore move, and it's calculated without spin–orbit coupling.", "The joined cell has rearranged, moving an atom of Sb in Sb by 3.2 Å, and another search could end elsewhere."]}, "run_times": ["structure search with the learned potential PET-MAD and D3 (188 atoms): 667 s on 16 vCPUs (AMD EPYC).", "r²SCAN+rVV10 relaxation of a slab in our DFT code, 7 runs (60 to 188 atoms): 79 to 1,569 s each on 16 vCPUs (AMD EPYC, Intel Xeon).", "r²SCAN+rVV10 single point of a slab in our DFT code, 3 runs (188 atoms): 347 to 370 s each on 60 vCPUs (AMD EPYC).", "r²SCAN+rVV10 single point of a slab in our DFT code, 4 runs (60 to 128 atoms): 112 to 384 s each on 16 vCPUs (AMD EPYC, Intel Xeon)."]}